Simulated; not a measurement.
{"formula": "VC10N2H8F3", "space_group": "I222", "property": "band gap", "method": {"name": "HSE06, without phonons or spin–orbit coupling", "program": "dft", "known_error": "In our tests on 44 magnetic insulators of 3d metals, HSE06 missed the measured gap, mostly an edge of absorption, by 0.7 eV on average, and was usually too wide."}, "notes": ["Whether the gap is direct is judged in the zone of the magnetic cell, which is twice as large as the crystal's primitive cell and folds its bands.", "Excitations within a partly filled d shell can absorb light far below this gap.", "The remaining notes are on the crystal's structure and ground state.", "r²SCAN+rVV10 can choose the wrong magnetic order, or give one to a crystal that really has none."], "values": {"band_gap_eV": 2.82, "gap_type": "direct", "least_direct_gap_eV": 2.82}, "structure": {"cell": {"a": 3.846, "b": 10.69, "c": 11.283}, "sites": [["N", "4i", 0, 0, 0.1877], ["H", "8k", 0.1985, 0.1888, 0.4164], ["H", "8k", 0.1913, 0.1794, 0.1954], ["V", "2a", 0, 0, 0], ["C", "4i", 0, 0, 0.4348], ["C", "8k", 0.1066, 0.1008, 0.2487], ["C", "8k", 0.1069, 0.1054, 0.3712], ["F", "2b", 0.5, 0, 0], ["F", "4g", 0, 0.1743, 0]], "relaxed_in": "r²SCAN+rVV10", "starting_structure": "a measured one from the Crystallography Open Database"}, "ground_state": {"method": "r²SCAN+rVV10", "program": "dft", "energy_above_hull_meV_per_atom": 182, "band_gap_eV": 1.15, "magnetic_order": "antiferromagnetic"}, "run_times": {"this_property": ["HSE06 single point with band energies (48 atoms, 18 k-points, bands at 6 k-points, spin-polarised): 1.9 min on 16 vCPUs (AMD EPYC)."]}}